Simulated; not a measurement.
{"formula": "Al8Si", "space_group": "I4/mmm", "property": "surface energy and work function", "of": {"face": "(1 1 0)", "terminations": ["Al2Si, with 3 Al at 1.97 Å beneath it as cut", "3 Al, with 3 Al at 1.99 Å beneath it as cut"]}, "method": {"name": "r²SCAN on a slab", "program": "dft", "known_error": "In our r²SCAN tests, work functions were 0.2 eV too low on average and up to 0.7 (37 faces of 16 crystals), and five elements' mean surface energies within 21% of measurement; compounds' are untested."}, "notes": ["The surface stress is rough: in our test on one face of a metal, it went from 0.8 to 1.9 N/m with the mesh and the thickness.", "The cut breaks 33.8 Al–Al (2.79 to 2.81 Å) and 16.9 Al–Si (2.79 to 2.80 Å) bonds per nm², for the two new faces together.", "The slab's two sides differ, so its energy and stress are their means, and any pair of numbers is in the order of the terminations.", "The slab is bare and stoichiometric. A learned potential (PET-OMat) chose its cut and starting positions, from which r²SCAN relaxed it, with its middle held. A reconstruction may have been missed, and no other thickness was tried."], "caution": "Some of these results are doubtful; see the notes after them.", "structure": {"cell": {"a": 8.403, "c": 3.987}, "sites": [["Al", "8h", 0.3341, 0.3341, 0], ["Al", "8i", 0.3322, 0, 0], ["Si", "2a", 0, 0, 0]], "relaxed_in": "r²SCAN", "starting_structure": "a calculated one from the Alexandria database", "slab": {"atoms": 27, "thickness_A": 17.8, "surface_cell": {"a": 3.99, "b": 6.27, "gamma": 71.5}}}, "values": {"mean_surface_energy_J_per_m2": 1.01, "work_function_eV": [4.38, 4.36], "mean_tensile_surface_stress_averaged_over_directions_N_per_m": 2.2, "outer_atoms_move_out_from_slab_middle_A": [{"Si": -0.08, "Al": 0.1}, {"Al": 0.06}]}, "ground_state": {"method": "r²SCAN", "program": "dft", "energy_above_hull_meV_per_atom": 64, "magnetic_order": "none"}, "notes_on_the_results": {"notes": ["The crystal itself has a stress across the face that comes to 0.4 N/m, so the surface stress may be off by about as much.", "Another cut of this face gives 1.11 J/m²."]}, "run_times": {"this_property": ["The learned potential PET-OMat, first guess at the structure, which DFT may not use (9 atoms): 7 s on 4 vCPUs (AMD EPYC).", "The learned potential PET-OMat, screening and relaxations of candidate slabs, 3 runs (at most 112 atoms): from 53 s (1 face) to 3.9 min (13 faces) on 16 vCPUs (AMD EPYC), summing to 6.2 min.", "r²SCAN relaxation in a fixed cell, 5 runs (cell with vacuum): from 16 s (45 atoms, 25 k-points, 4 steps) to 34 s (54 atoms, 25 k-points, 5 steps) on 16 vCPUs (AMD EPYC), summing to 1.9 min.", "r²SCAN single point, 6 runs: from 16 s (27 atoms, 98 k-points, cell with vacuum) to 33 s (54 atoms, 49 k-points, cell with vacuum) on 16 vCPUs (AMD EPYC), summing to 2.3 min.", "r²SCAN single point, 3 runs (9 atoms): from 22 s (1,421 k-points) to 38 s (1,568 k-points) on 4 vCPUs (AMD EPYC), summing to 94 s.", "Together these used 2.9 vCPU-hours.", "These runs were for 5 cuts of its faces together."]}}